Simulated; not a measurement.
{"formula": "CaAuIn", "space_group": "P-62m", "property": "electric field gradients and quadrupole couplings", "method": {"name": "r²SCAN", "program": "dft", "known_error": "In our tests on 74 crystals, 83 quadrupole couplings of various elements lay typically 10% from the measured ones, and within 25% four times in five, though small ones can be far off."}, "notes": ["Spin–orbit coupling is left out, which can move the gradients at and beside Au and In. In our tests it moved some heavy elements' by next to nothing, and Bi's in Bi₂Se₃ by over half."], "caution": "Some of these results are doubtful; see the notes after them.", "structure": {"cell": {"a": 7.756, "c": 4.102}, "sites": [["Ca", "3f", 0.4057, 0, 0], ["Au", "1a", 0, 0, 0], ["Au", "2d", "1/3", "2/3", 0.5], ["In", "3g", 0.743, 0, 0.5]], "relaxed_in": "r²SCAN", "starting_structure": "a calculated one from the Open Quantum Materials Database"}, "values": {"sites": null}, "ground_state": {"method": "r²SCAN", "program": "dft", "energy_above_hull_meV_per_atom": 10, "magnetic_order": "none"}, "notes_on_the_results": {"notes": ["The gradients are for atoms at rest. Vzz is the tensor's principal value of largest size, in 10²¹ V/m², and η its asymmetry. C_Q is the size of eQVzz/h, for ¹⁹⁷Au, which has spin 3/2 and Q = +547 mb (Stone, IAEA, INDC(NDS)-0833, 2021). A site's number counts its element's sites in the structure's order. None is given as a value, since a gradient at Au didn't settle.", "The gradient at Au1 didn't settle, since its Vzz of about +1.52 changes by 1.23 on a coarser mesh of k-points.", "At Au2, Vzz = +34.8 along c and η = 0, so ¹⁹⁷Au has C_Q = 460 MHz and its NQR line at 230 MHz.", "By Löwdin's projections, Au2's d orbitals hold 9.67 electrons, and dxy + dx²−y² − (dxz + dyz)/2 − dz² is −0.02, with z along the axis of Vzz. These counts move charge from anions to cations, so they compare only between sites with like neighbours, and to about 0.03 electron. A positive imbalance makes Vzz more positive, but uneven p orbitals, which aren't counted, often outweigh it.", "Vzz at other sites: Ca −0.54, In −3.97.", "At another element's site that isn't called unsure, a coarser mesh of k-points may change the gradient by up to a quarter, or by 0.04 × 10²¹ V/m² where it is small.", "The remaining notes are on the crystal's structure and ground state.", "The crystal lies 10 meV per atom above another structure of this formula, a measured one (COD 1510059) in space group Pnma."]}, "run_times": {"this_property": ["r²SCAN single point with electric field gradients (9 atoms, 2,420 k-points, 800 eV cutoff): 56 s on 16 vCPUs (AMD EPYC).", "r²SCAN single point with electric field gradients (9 atoms, 1,024 k-points, 800 eV cutoff): 1.8 min on 4 vCPUs (AMD EPYC).", "r²SCAN single point (9 atoms, 637 k-points): 38 s on 4 vCPUs (AMD EPYC).", "Together these used 25 vCPU-minutes."]}}